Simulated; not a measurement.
{"formula": "Pd3InSn2", "space_group": "P2_1/m", "property": "relaxed structure and formation energy", "method": {"name": "r²SCAN", "program": "dft", "known_error": "On alloys and other crystals with few anions or none in our tests, it missed measured formation enthalpies by 0.05 eV per atom and volumes by 1.5% on average. Its competing phases and elements may have used any of our builds. Put on one zero, their energies agreed within 0.13 meV per atom in nine of ten, but about one magnetic run in fifty ended in another state."}, "notes": ["A learned potential took the relaxation's first steps, and DFT finished it. No distortion of lower symmetry was looked for, except any that an order of spins or orbitals brings, so the crystal may be unstable against one.", "The values with spin–orbit coupling rest on a further run, with no atom moved. All the others leave it out.", "The hull is built from a list of measured and predicted phases of these elements, in the same method. Most of those were relaxed by a learned potential and then loosely by DFT, which in a few left the potential's cell as it was.", "In our tests the cohesive energies of 22 transition metals missed by 0.4 eV per atom on average, and a compound carries its elements' errors in proportion.", "The states at the Fermi level are averaged over about 0.1 eV.", "A label such as Pd1 counts that element's sites, in the structure's order.", "The formation energy is relative to fcc Pd (ferromagnetic in r²SCAN, unlike the real metal; the moments lower that metal by about 10 meV per Pd atom), tetragonal In and grey Sn.", "r²SCAN puts grey tin, the reference for Sn, about 0.1 eV per atom too far below white tin, the metal (against the real difference in Mehl et al., arXiv:2010.07168). So a metal's formation energy can be about 0.1 eV too high for each Sn atom, as our fit to measured intermetallics also finds, with a wide scatter. That changes its energy above the hull only where elemental Sn is a competing phase."], "structure": {"cell": {"a": 7.461, "b": 4.313, "c": 7.731, "beta": 108.77}, "sites": [["Pd", "2e", 0.1176, 0.25, 0.1227], ["Pd", "2e", 0.2437, 0.25, 0.4984], ["Pd", "2e", 0.3679, 0.25, 0.8744], ["In", "2e", 0.5283, 0.25, 0.3338], ["Sn", "2e", 0.7406, 0.25, 0.9856], ["Sn", "2e", 0.9752, 0.25, 0.6766]], "relaxed_in": "r²SCAN", "before_relaxation": {"source": "a calculated one from the Alexandria database", "space_group": "P2_1/m", "cell": {"a": 7.539, "b": 4.357, "c": 7.799, "beta": 108.94}, "sites": [["Pd", "2e", 0.1174, 0.25, 0.1222], ["Pd", "2e", 0.2443, 0.25, 0.4982], ["Pd", "2e", 0.3668, 0.25, 0.8746], ["In", "2e", 0.5282, 0.25, 0.3327], ["Sn", "2e", 0.7399, 0.25, 0.984], ["Sn", "2e", 0.975, 0.25, 0.6753]]}}, "values": {"formation_energy_eV_per_atom": -0.452, "energy_above_hull_meV_per_atom": 75, "cohesive_energy_eV_per_atom": 3.99, "band_gap_eV": 0.0, "states_at_fermi_level_per_eV_per_atom": 0.28, "unenhanced_sommerfeld_coefficient_mJ_per_K2_per_mol_of_atoms": 0.66, "density_g_per_cm3": 9.47, "volume_Å3_per_atom": 19.63, "magnetic_order": "none", "formation_energy_with_spin_orbit_eV_per_atom": -0.447, "band_gap_with_spin_orbit_eV": 0.0, "states_at_fermi_level_with_spin_orbit_per_eV_per_atom": 0.28, "dimensions_of_bonding": 3, "is_polar": false, "nearest_neighbours_Å": {"Pd–Sn": 2.63, "Pd–Pd": 2.75, "Pd–In": 2.79}, "neighbours": {"Pd1": "6 Sn (5 at 2.65 to 2.87 and 1 at 3.27 Å), 4 Pd (1 at 2.75, 2 at 3.03 and 1 at 3.08 Å) and 1 In at 2.97 Å", "Pd2": "2 Pd at 2.75 Å, 3 Sn (1 at 2.77 and 2 at 2.78 Å) and 3 In (2 at 2.79 and 1 at 2.80 Å)", "Pd3": "4 Sn (1 at 2.63, 2 at 2.65 and 1 at 2.84 Å), 4 Pd (1 at 2.75, 1 at 3.08 and 2 at 3.14 Å) and 3 In (2 at 2.94 and 1 at 3.36 Å)", "In": "7 Pd (6 at 2.79 to 2.97 and 1 at 3.36 Å), 4 Sn (2 at 3.40 and 2 at 3.53 Å) and 2 In at 3.48 Å", "Sn1": "6 Pd (1 at 2.63, 4 at 2.65 and 1 at 2.67 Å), 1 Sn at 3.39 Å and 2 In at 3.40 Å", "Sn2": "7 Pd (6 at 2.77 to 2.87 and 1 at 3.27 Å), 5 Sn (1 at 3.39, 2 at 3.52 and 2 at 3.59 Å) and 1 In at 3.53 Å"}, "lowest_mixture_of_other_formulas": [{"formula": "PdSn", "space_group": "Pnma", "share_of_atoms": 0.667, "formation_energy_eV_per_atom": -0.503, "structure_is_from": "the Materials Project"}, {"formula": "Pd13In9", "space_group": "P-3m1", "share_of_atoms": 0.175, "formation_energy_eV_per_atom": -0.588, "structure_is_by_analogy": true}, {"formula": "Pd2In3", "space_group": "P-3m1", "share_of_atoms": 0.159, "formation_energy_eV_per_atom": -0.556, "structure_is_from": "the Materials Project"}], "energy_above_that_mixture_meV_per_atom": 75}, "notes_on_the_results": {"notes": ["Another structure of this formula, one from Alexandria in space group Cmcm, lies 40 meV per atom below the crystal. That structure has a formation energy of −0.492 eV per atom and 20.1 Å³ per atom, and is listed with 12 atoms in its primitive cell. On its own mesh of k-points, that structure's gap is zero in r²SCAN.", "No lower state came from starting with parallel spins."]}, "run_times": {"relaxation_and_ground_state": ["The learned potential PET-MAD, first guess at the structure, which DFT may not use (12 atoms): 19 s on 4 vCPUs (Intel Xeon).", "r²SCAN single point, 2 runs (12 atoms): 18 s (36 k-points, spin-polarised) and 22 s (140 k-points, light settings) on 4 vCPUs (Intel Xeon).", "r²SCAN single point, 3 runs (12 atoms): from 8 s (140 k-points, spin-polarised, light settings) to 26 s (384 k-points) on 16 vCPUs (Intel Xeon), summing to 45 s.", "r²SCAN relaxation (12 atoms, 168 k-points, 7 steps): 45 s on 16 vCPUs (Intel Xeon).", "r²SCAN single point with band energies (12 atoms, 200 k-points, bands at 281 k-points): 19 s on 16 vCPUs (Intel Xeon).", "r²SCAN single point with density of states (12 atoms, 80 k-points, 640-point k-mesh for the density of states): 20 s on 16 vCPUs (Intel Xeon).", "r²SCAN+SOC single point with density of states (12 atoms, 80 k-points, 640-point k-mesh for the density of states): 78 s on 16 vCPUs (Intel Xeon).", "Together these used 59 vCPU-minutes."]}}